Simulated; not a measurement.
{"formula": "Sr6Rh2Ag", "space_group": "P-31m", "property": "orbital make-up of the electronic states", "method": {"name": "r²SCAN, with Löwdin's projections of the states", "program": "our DFT code", "known_error": "In our tests on 61 crystals, our DFT code and VASP agreed within 0.05 eV on a centre and 1 point on a share nine times in ten, but another choice of orbitals often changes a share by 10 to 60% of itself, and typically moves a centre by 0.1 eV, or by 0.3 for an early metal's d and 0.7 for a metal's p."}, "notes": ["Our DFT code projects the states on free atoms' orbitals, made orthogonal by Löwdin's method, and our own script averages over energy, so counts and shares are approximate.", "A shell's centre is the mean energy of the middle 80% of its filled states, over all its element's atoms, and its marks are the means around their 10% and 90% points. Its count includes its share of the bonds, so a formally empty shell has one too.", "Energies are from the Fermi level, and states are counted down to −12 eV. A shell may have gaps between its marks, so its centre is a mean and needn't be a level. Weight in a distant band can pull a mark far out, and the centre too.", "Densities of states are of both spins, and are converged to about 5%, except beside narrow peaks and in dips. Those at the Fermi level are averaged over about 0.1 eV, so beside a steep edge they take in its tail.", "The rest of the states lies in shells that aren't named, such as most elements' outer s, or in no orbital, as between the atoms. Most metals' empty p shells aren't projected on, so their neighbours' counts and shares take in part of that weight.", "The empty d shell of Sr is projected on for the shares, and not for the counts.", "The d shell of Sr is wide enough to take in part of the neighbours' states, so its weight at the Fermi level can be too high."], "structure": {"cell": {"a": 7.466, "c": 7.255}, "sites": [["Sr", "6k", 0.3493, 0, 0.2283], ["Rh", "2c", "1/3", "2/3", 0], ["Ag", "1b", 0, 0, 0.5]], "relaxed_in": "r²SCAN", "starting_structure": "a calculated one from the Alexandria database"}, "values": {"filled_shells": {"Rh 4d": {"electrons_per_atom": 9.2, "centre_eV": -1.49, "lower_mark_eV": -1.8, "upper_mark_eV": -1.2}, "Ag 4d": {"electrons_per_atom": 9.9, "centre_eV": -4.99, "lower_mark_eV": -5.1, "upper_mark_eV": -4.9}}, "states_at_the_fermi_level_per_eV_per_atom": 0.6, "mean_states_per_eV_per_atom_in_ranges_from_the_fermi_level": {"−1.5 to 0 eV": 1.29, "−0.3 to 0 eV": 0.56, "0 to 0.3 eV": 0.53, "0 to 1.5 eV": 0.75}, "shares_at_the_fermi_level_percent": {"Sr 4d": 61, "Rh 4d": 6, "the rest": 32}, "states_at_the_fermi_level_per_eV_per_atom_of_its_element": {"Sr 4d": 0.55, "Rh 4d": 0.16, "Ag 4d": 0.013}}, "ground_state": {"method": "r²SCAN", "program": "our DFT code", "energy_above_hull_meV_per_atom": 54, "magnetic_order": "none"}, "notes_on_the_results": {"notes": ["Within 1.5 eV of the Fermi level the density of states, per eV and atom and averaged over about 0.1 eV, is highest (5.36) at −1.40 eV. It stays above half of that from −1.58 to −1.27 eV, which reaches beyond those 1.5 eV. Within 1.5 eV of the Fermi level it is lowest (0.38) at +0.55 eV."]}, "run_times": {"this_property": ["Our DFT code, r²SCAN single point with density of states, 2 runs (9 atoms, 180 k-points, 900-point k-mesh for the density of states): 21 to 54 s each on 16 vCPUs (AMD EPYC).", "Of these, the runs added for the analysis of the shells (methods run: r²SCAN) used 5.6 vCPU-minutes.", "Of these, the runs added for the analysis of the Fermi level (methods run: r²SCAN) used 14 vCPU-minutes.", "A calculation may also rest on runs that weren't added for it."]}}